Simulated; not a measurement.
{"formula": "Rb3Mn2Br4Cl3", "space_group": "Immm", "property": "refractive index and optical absorption", "method": {"name": "r²SCAN+U+rVV10 by independent particles, moved to HSE06's gap, without excitons, local fields, phonons or spin–orbit coupling", "program": "dft", "known_error": "We have no test on magnets, and in our tests on 54 other crystals with direct gaps over 1.2 eV, it missed the refractive index measured below the gap by 3% on average."}, "notes": ["In a magnet one shift for all transitions is crude, and those within an ion's own shell, which colour many such crystals, are missing.", "The onsets share the error of HSE06's gap. We have no test on such salts of divalent manganese, and in our tests on ten ionic halides without moments, to which it gave 4 to 6 eV, HSE06 was 1.1 to 2.6 eV narrower than the measured band gap.", "The remaining notes are on the crystal's structure and ground state.", "In our tests on five chlorides and bromides, the gap in r²SCAN with a U was up to 1.5 eV too narrow.", "r²SCAN+U+rVV10 can choose the wrong magnetic order, or give one to a crystal that really has none."], "values": {"refractive_index_at_long_wavelengths": 1.76, "electronic_permittivity": 3.09, "refractive_index_at_589_nm": 1.79, "refractive_index_at_589_nm_by_polarisation": {"along a": 1.77, "along b": 1.81, "along c": 1.79}, "birefringence_at_long_wavelengths": 0.028, "birefringence_at_589_nm": 0.033, "abbe_number": 33, "onset_of_direct_absorption_at_1_per_μm_eV": 5.23, "onset_above_band_gap_eV": 0.29, "onset_of_direct_absorption_at_10_per_μm_eV": 5.4, "direct_absorption_at_589_nm_per_μm": 0, "efficiency_of_an_ideal_solar_cell_0.5_μm_thick_by_direct_absorption_percent": 0.0}, "structure": {"cell": {"a": 5.041, "b": 5.319, "c": 26.889}, "sites": [["Rb", "2a", 0, 0, 0], ["Rb", "4i", 0, 0, 0.1796], ["Mn", "4i", 0, 0, 0.4048], ["Br", "4i", 0, 0, 0.3058], ["Br", "4j", 0.5, 0, 0.0912], ["Cl", "2c", 0.5, 0.5, 0], ["Cl", "4j", 0.5, 0, 0.4069]], "relaxed_in": "r²SCAN+U+rVV10 (U = 1.7 eV on Mn)", "starting_structure": "a calculated one from the Alexandria database"}, "ground_state": {"method": "r²SCAN+U+rVV10", "program": "dft", "energy_above_hull_meV_per_atom": 10, "magnetic_order": "antiferromagnetic"}, "notes_on_the_results": {"notes": ["Every transition is moved up by 0.68 eV, which makes the least direct gap 5.15 eV, as in HSE06. The band gap in HSE06 is 4.94 eV, and without phonons nothing is absorbed between the two.", "The transition across r²SCAN+U+rVV10's least direct gap is forbidden or nearly so: its Kane energy 2|p|²/m is under 0.01 eV. The first transition at that point whose mean Kane energy is 1 eV or more lies 0.97 eV higher.", "The polarisations' onsets lie close together: their spread, from where one reaches 1 per μm to where all do, is 0.06 eV.", "Up to 12 eV, the mean ε₂, smoothed by 0.1 eV, has peaks of 2.7 at 6.1 eV, 3.7 at 8.2 eV and 4.0 at 9.4 eV."]}, "run_times": {"this_property": ["HSE06 single point with band energies (24 atoms, 10 k-points, bands at 7 k-points, spin-polarised): 60 s on 32 vCPUs (Intel Xeon).", "r²SCAN+U+rVV10 single point with independent-particle optics (24 atoms, 60 k-points, 252 bands, k·p interpolation between the k-points, spin-polarised): 3.6 min on 16 vCPUs (Intel Xeon).", "r²SCAN+U+rVV10 single point with independent-particle optics (24 atoms, 60 k-points, 1 k-point for the optics, 81 empty bands, spin-polarised): 90 s on 16 vCPUs (Intel Xeon).", "Together these used 1.9 vCPU-hours."]}}